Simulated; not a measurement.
{"material": "amorphous SiO₂/largely crystalline HfO₂ with an oxide layer of 75% Zr and 25% Mg", "family": "dipole layers between amorphous silica and largely crystalline hafnia", "design": {"dopant": "Mg", "codopant": "Zr", "share": 75}, "added_cations_1e14_per_cm2": {"Mg": 1.81, "Zr": 5.44}, "method": "Learned potentials made this structure. NEP89 quenched the two films, and PET-MAD relaxed them, and then, with every mass set to 25 u, melted the middle of the stack at 5000 K, held it at 3200 K for 4.5 ps, cooled it to 1400 K in 9 ps and then to 100 K, and relaxed it. r²SCAN at 500 eV (PAW, Γ point, dipole correction) then relaxed it for up to 12 steps, towards 0.12 eV/Å. Atoms tagged 0 stayed where the potentials put them, and those tagged 2 moved as one body. The undoped stacks' and crystalline oxides' values were calculated beforehand in the DFT code, with the same PAW files. A threshold shift is the vacuum step of a blank, which is the same stack with a layer of HfO₂, less this stack's.", "check_against_measurements": "This method missed its check: for six elements, differences between mean shifts were 0.32 V off, where 0.25 was allowed and predicting no change gives 0.44. That supports a large change's direction, and not its size. The other quantities are unchecked. No measured shift was compared for Zr.", "limits": "There is no silicon channel, gate metal or fixed charge, and the layer was put at the interface by hand. The potentials have no explicit long-range electrostatics. PET-MAD's energies favour large dipoles more than r²SCAN's do, so it probably exaggerates differences between layers. The slab's free faces can set its gap. The melt's height is fixed by an assumed volume for each oxide, which the added thickness mostly repeats.", "note": "This is one small glass. Its step scatters from glass to glass by 0.6 to 1.2 V, depending on the layer, so only the mean of many is a prediction. A state's shares are as the DFT code divides it among the atoms, and another division would give other shares.", "zero_of_the_shifts": "The blank only adds HfO₂ to HfO₂, which should shift nothing, yet its vacuum step lies 0.26 ± 0.05 V from that of the stack with no layer, for an unknown cause. So the zero of these shifts is unsure by about that much, and those from the blank were mostly more negative than the measured ones. This layer's mean shift is negative from the blank and positive from the stack with no layer, so the calculation doesn't show which way it moves a threshold.", "threshold_shift_of_all_cells_V": {"mean": -0.092, "standard_error": 0.061, "cells": 128, "mean_from_the_stack_with_no_layer": 0.173}, "r2SCAN": {"vacuum_step_hafnia_less_silica_eV": -1.806, "slab_gap_eV": 4.0, "highest_filled_state_shares": {"Si": 0.03, "O": 0.95, "Hf": 0.0, "Mg": 0.01, "Zr": 0.01}, "lowest_empty_state_shares": {"Si": 0.01, "O": 0.29, "Hf": 0.05, "Mg": 0.0, "Zr": 0.65}, "threshold_shift_V": -0.499, "largest_force_left_eV_per_angstrom": 0.117, "dopants": {"Mg": {"effective_coordination_number": 4.24, "oxygen_bond_angstrom": 2.031, "share_of_its_oxygens_on_Si": 0.89, "share_of_its_oxygens_on_Hf": 0.22}, "Zr": {"effective_coordination_number": 5.1, "oxygen_bond_angstrom": 2.087, "share_of_its_oxygens_on_Si": 0.5, "share_of_its_oxygens_on_Hf": 0.5}}, "Si_O_Si_bridges": 38, "oxygens_on_one_Si": 21, "O_O_bonds": 0}, "structure_from_the_learned_potentials": {"cell_angstrom": [10.5, 10.5, 29.0], "elements": "Si O Si Si Si O O Si O O Si O O O O O Si O Si O O O O Si O Si Si O O O O Si O O O Si Si Si O O O Si Si Si Si O Si O O O O O O Si O O Si O O O O O O O O O Si O O Si O O Hf Hf O O O O Hf O Hf O O O O O O O Hf O O O O Hf Hf O O O Hf Hf O O Hf Hf O O O Hf O O O O O O O Hf Hf O Hf O O O O O O O O Hf O Hf O Hf Hf O O Hf O Hf O Hf O Hf Hf O O O O O O O Mg O O Zr Zr O Zr O O Zr O O Mg Zr O Zr", "tags": "0001010000011000011101010110001101000011101101101010110000110100111010112122212111221112112122221221222122112211222122111122111212112112212211111111111111111111111111", "positions_angstrom": [[4.517, 4.554, 6.399], [3.075, 4.313, 7.092], [4.161, 9.939, 6.416], [7.562, 0.464, 12.874], [8.043, 7.101, 6.482], [4.222, 0.362, 10.437], [4.951, 3.144, 5.743], [3.866, 0.668, 8.897], [1.1, 3.578, 8.759], [8.564, 9.489, 8.848], [5.426, 1.963, 6.76], [10.134, 9.408, 10.944], [1.007, 1.102, 11.571], [9.339, 2.092, 8.487], [1.422, 2.11, 6.652], [8.844, 5.83, 5.885], [1.598, 0.598, 7.232], [7.285, 6.978, 15.944], [0.857, 9.991, 11.766], [7.838, 0.046, 11.293], [9.036, 8.365, 6.544], [3.718, 5.75, 11.757], [6.899, 2.22, 7.325], [5.19, 5.371, 16.032], [2.257, 0.732, 8.711], [4.924, 6.695, 11.219], [8.59, 9.343, 10.489], [7.51, 6.721, 7.979], [4.508, 1.939, 8.114], [8.569, 0.456, 6.59], [0.32, 7.174, 14.924], [7.741, 6.756, 12.1], [5.689, 4.797, 7.506], [2.228, 4.986, 13.928], [2.621, 10.382, 6.197], [6.006, 6.187, 8.278], [9.541, 4.578, 6.601], [8.461, 1.982, 7.106], [4.456, 8.217, 10.938], [5.631, 6.12, 9.86], [8.032, 7.889, 10.957], [9.264, 9.726, 7.38], [3.273, 4.456, 12.691], [0.752, 8.753, 14.783], [1.624, 3.633, 7.206], [4.519, 3.726, 13.298], [5.847, 0.407, 16.116], [5.227, 0.574, 5.945], [6.071, 6.859, 12.407], [0.638, 4.596, 6.342], [2.199, 3.511, 11.797], [5.017, 7.252, 7.557], [4.888, 1.251, 15.055], [3.719, 9.591, 11.343], [9.304, 4.631, 8.234], [4.519, 5.859, 5.408], [5.155, 7.275, 5.931], [0.322, 10.137, 7.425], [6.563, 9.804, 13.478], [2.148, 9.31, 11.094], [6.736, 7.377, 5.547], [0.787, 9.547, 13.353], [4.384, 8.617, 5.51], [4.37, 9.854, 8.056], [8.177, 5.292, 11.765], [10.092, 3.283, 10.724], [0.802, 2.694, 11.717], [8.979, 3.137, 6.084], [3.855, 9.998, 12.894], [10.008, 3.449, 9.119], [7.113, 1.557, 15.961], [8.898, 0.327, 13.829], [3.702, 3.105, 22.072], [1.994, 6.848, 19.413], [8.946, 1.694, 21.586], [3.704, 1.733, 23.546], [1.955, 4.223, 21.77], [3.663, 2.851, 19.924], [0.204, 3.109, 22.067], [7.165, 2.864, 19.904], [5.47, 1.6, 19.491], [4.431, 9.694, 16.112], [5.451, 1.695, 21.586], [3.7, 6.993, 23.517], [1.942, 3.09, 17.989], [2.38, 5.858, 17.645], [1.973, 0.249, 17.8], [1.958, 9.48, 21.758], [5.45, 6.81, 19.458], [2.12, 1.644, 14.662], [7.203, 4.554, 23.59], [0.173, 2.839, 19.855], [3.699, 4.551, 23.592], [0.206, 8.363, 22.038], [5.451, 5.701, 23.156], [8.951, 4.22, 21.775], [9.0, 8.182, 17.995], [3.709, 9.789, 23.576], [8.956, 0.439, 23.164], [0.262, 9.471, 18.159], [5.451, 4.221, 21.78], [0.205, 4.554, 23.585], [7.206, 8.36, 22.042], [3.64, 4.224, 18.25], [0.202, 6.993, 23.51], [5.448, 6.948, 21.564], [5.613, 0.419, 17.781], [8.977, 6.72, 19.369], [5.46, 9.478, 21.761], [1.955, 6.953, 21.56], [5.374, 5.628, 17.687], [8.953, 0.202, 17.809], [7.2, 1.735, 23.547], [0.207, 9.791, 23.576], [0.205, 1.734, 23.537], [8.924, 1.505, 19.501], [3.707, 8.361, 22.04], [7.2, 6.994, 23.518], [7.135, 4.14, 18.016], [3.671, 8.132, 19.867], [5.471, 8.324, 18.131], [3.738, 5.593, 19.736], [8.947, 6.95, 21.56], [7.21, 9.79, 23.581], [7.201, 5.561, 19.461], [3.751, 4.552, 16.102], [0.199, 0.337, 19.648], [1.954, 5.701, 23.148], [0.236, 8.09, 19.862], [7.2, 3.107, 22.073], [0.24, 5.572, 19.339], [7.263, 9.355, 18.254], [8.952, 5.701, 23.151], [7.213, 0.299, 19.698], [7.256, 8.044, 19.908], [5.458, 0.439, 23.165], [1.959, 1.697, 21.584], [3.271, 0.048, 14.649], [8.955, 9.478, 21.759], [1.958, 0.439, 23.162], [3.761, 0.366, 19.593], [1.949, 1.547, 19.414], [3.69, 9.487, 18.126], [8.806, 2.956, 18.056], [2.342, 8.557, 15.118], [0.693, 4.858, 16.089], [8.949, 4.482, 14.472], [10.457, 2.934, 13.08], [8.892, 5.413, 17.502], [10.468, 9.616, 15.933], [8.547, 3.653, 12.701], [7.208, 2.068, 12.975], [6.411, 4.339, 15.801], [9.027, 6.082, 15.406], [0.938, 3.211, 14.789], [6.979, 9.607, 16.075], [2.315, 6.21, 15.611], [8.177, 7.293, 13.618], [10.25, 2.274, 16.057], [8.961, 0.787, 15.748], [1.966, 8.287, 17.942], [4.703, 6.693, 15.192], [5.888, 2.824, 14.349], [0.056, 4.046, 17.982], [5.371, 3.075, 18.067], [6.426, 8.059, 14.573]]}, "structure_after_r2SCAN": {"cell_angstrom": [10.5, 10.5, 29.0], "elements": "Si O Si Si Si O O Si O O Si O O O O O Si O Si O O O O Si O Si Si O O O O Si O O O Si Si Si O O O Si Si Si Si O Si O O O O O O Si O O Si O O O O O O O O O Si O O Si O O Hf Hf O O O O Hf O Hf O O O O O O O Hf O O O O Hf Hf O O O Hf Hf O O Hf Hf O O O Hf O O O O O O O Hf Hf O Hf O O O O O O O O Hf O Hf O Hf Hf O O Hf O Hf O Hf O Hf Hf O O O O O O O Mg O O Zr Zr O Zr O O Zr O O Mg Zr O Zr", "tags": "0001010000011000011101010110001101000011101101101010110000110100111010112122212111221112112122221221222122112211222122111122111212112112212211111111111111111111111111", "positions_angstrom": [[4.517, 4.554, 6.399], [3.075, 4.313, 7.092], [4.161, 9.939, 6.416], [7.632, 0.654, 12.753], [8.043, 7.101, 6.482], [4.265, 0.437, 10.432], [4.951, 3.144, 5.743], [3.866, 0.668, 8.897], [1.1, 3.578, 8.759], [8.564, 9.489, 8.848], [5.426, 1.963, 6.76], [10.162, 9.444, 10.933], [1.046, 1.205, 11.427], [9.339, 2.092, 8.487], [1.422, 2.11, 6.652], [8.844, 5.83, 5.885], [1.598, 0.598, 7.232], [7.3, 7.202, 15.828], [0.911, 10.102, 11.657], [7.923, 0.217, 11.188], [9.036, 8.365, 6.544], [3.676, 5.9, 11.624], [6.899, 2.22, 7.325], [5.234, 5.596, 15.829], [2.257, 0.732, 8.711], [4.946, 6.78, 11.152], [8.617, 9.438, 10.467], [7.51, 6.721, 7.979], [4.508, 1.939, 8.114], [8.569, 0.456, 6.59], [0.347, 7.412, 14.785], [7.732, 6.877, 12.039], [5.689, 4.797, 7.506], [2.261, 5.162, 13.768], [2.621, 10.382, 6.197], [6.006, 6.187, 8.278], [9.541, 4.578, 6.601], [8.461, 1.982, 7.106], [4.522, 8.3, 10.824], [5.669, 6.124, 9.855], [7.971, 8.033, 10.924], [9.264, 9.726, 7.38], [3.282, 4.598, 12.546], [0.812, 8.971, 14.677], [1.624, 3.633, 7.206], [4.554, 3.892, 13.121], [5.929, 0.637, 15.918], [5.227, 0.574, 5.945], [6.069, 6.929, 12.357], [0.638, 4.596, 6.342], [2.211, 3.624, 11.692], [5.017, 7.252, 7.557], [4.95, 1.442, 14.856], [3.766, 9.638, 11.286], [9.304, 4.631, 8.234], [4.519, 5.859, 5.408], [5.155, 7.275, 5.931], [0.322, 10.137, 7.425], [6.618, 10.007, 13.345], [2.195, 9.382, 11.012], [6.736, 7.377, 5.547], [0.895, 9.771, 13.266], [4.384, 8.617, 5.51], [4.37, 9.854, 8.056], [8.235, 5.441, 11.688], [10.07, 3.354, 10.726], [0.83, 2.78, 11.664], [8.979, 3.137, 6.084], [3.927, 9.984, 12.842], [10.008, 3.449, 9.119], [7.183, 1.796, 15.751], [8.975, 0.522, 13.697], [3.767, 3.387, 21.854], [2.058, 7.116, 19.207], [9.01, 1.976, 21.369], [3.769, 2.015, 23.329], [2.02, 4.505, 21.552], [3.726, 3.13, 19.714], [0.268, 3.39, 21.85], [7.224, 3.147, 19.696], [5.535, 1.87, 19.279], [4.53, 9.883, 15.936], [5.516, 1.976, 21.368], [3.765, 7.275, 23.3], [2.01, 3.375, 17.786], [2.523, 6.177, 17.434], [2.057, 0.531, 17.594], [2.022, 9.762, 21.54], [5.514, 7.066, 19.249], [2.23, 1.85, 14.517], [7.268, 4.836, 23.373], [0.218, 3.128, 19.633], [3.764, 4.833, 23.375], [0.27, 8.645, 21.821], [5.516, 5.983, 22.938], [9.016, 4.502, 21.558], [9.076, 8.439, 17.782], [3.773, 10.071, 23.359], [9.02, 0.72, 22.946], [0.327, 9.743, 17.987], [5.515, 4.503, 21.563], [0.27, 4.835, 23.367], [7.27, 8.642, 21.825], [3.707, 4.49, 18.054], [0.267, 7.275, 23.292], [5.513, 7.23, 21.346], [5.683, 0.683, 17.577], [9.048, 6.982, 19.151], [5.525, 9.76, 21.544], [2.02, 7.235, 21.342], [5.422, 5.88, 17.476], [9.011, 0.466, 17.63], [7.265, 2.017, 23.33], [0.272, 10.073, 23.359], [0.269, 2.016, 23.32], [8.975, 1.777, 19.297], [3.772, 8.642, 21.822], [7.265, 7.275, 23.301], [7.187, 4.41, 17.805], [3.736, 8.411, 19.66], [5.542, 8.587, 17.95], [3.807, 5.86, 19.55], [9.012, 7.231, 21.343], [7.274, 10.072, 23.364], [7.257, 5.837, 19.251], [3.806, 4.764, 15.901], [0.27, 0.63, 19.447], [2.019, 5.983, 22.931], [0.288, 8.366, 19.664], [7.265, 3.389, 21.856], [0.327, 5.859, 19.077], [7.335, 9.618, 18.066], [9.017, 5.983, 22.933], [7.27, 0.574, 19.507], [7.336, 8.314, 19.697], [5.522, 0.721, 22.948], [2.023, 1.979, 21.367], [3.334, 0.227, 14.517], [9.02, 9.76, 21.541], [2.023, 0.721, 22.945], [3.832, 0.644, 19.396], [2.022, 1.827, 19.194], [3.758, 9.745, 17.952], [8.824, 3.194, 17.83], [2.395, 8.737, 15.03], [0.783, 5.117, 15.938], [9.012, 4.688, 14.349], [10.531, 3.018, 13.05], [8.943, 5.66, 17.318], [10.551, 9.883, 15.794], [8.646, 3.799, 12.589], [7.28, 2.254, 12.829], [6.459, 4.574, 15.593], [9.059, 6.312, 15.23], [1.088, 3.428, 14.685], [7.064, 9.846, 15.915], [2.384, 6.456, 15.425], [8.191, 7.467, 13.52], [10.373, 2.531, 15.962], [9.045, 1.074, 15.59], [2.017, 8.579, 17.778], [4.726, 6.92, 15.002], [5.945, 3.032, 14.162], [0.085, 4.274, 17.76], [5.43, 3.335, 17.86], [6.435, 8.288, 14.478]]}, "run_times": ["melt and quench of 2 cells with the learned potential PET-MAD, 64 runs (166 atoms): 2,265 to 5,915 s each on 4 vCPUs (AMD EPYC, Intel Xeon).", "r²SCAN relaxation, 128 runs (166 atoms): 116 to 1,186 s each on 16 vCPUs (AMD EPYC, Intel Xeon).", "HSE06 single point, 4 runs (166 atoms): 663 to 795 s each on 16 vCPUs (AMD EPYC, Intel Xeon)."]}